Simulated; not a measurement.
{"defect": "C in place of Si (an antisite)", "passivant": "H", "place": "2.3 Å into the 4H-SiC from interface 1, 4H-SiC(11-20) under SiO₂", "stack": "SiO₂ on 4H-SiC(11-20)", "series": ["H beside C on the Si site of 4H-SiC in a stack of SiO₂ on 4H-SiC(11-20), by its depth at interface 1, 4H-SiC(11-20) under SiO₂"], "model": "The clean cell has 247 atoms and is 10.7 × 10.1 Å in the plane. It repeats 15 Å of 4H-SiC and 11 Å of amorphous SiO₂, with no vacuum. In the plane the 4H-SiC has r²SCAN's lattice constant (a = 3.078 Å). The film is one small, fully bonded network of about 2.2 g/cm³, which stands in for the glass. Interface 1 has seven Si–O, four C–Si and three C–O bonds to the film. Interface 2 has seven Si–O, five C–Si and two C–O bonds to the film. The cell is one of 48 networks that were annealed by switching bonds under a model of springs, with four H atoms on chosen sorts of site. The learned potential PET-MAD relaxed the lowest, and r²SCAN chose among eight for a low energy, a clean gap, a small field in the channel and a usual density. The cell was aged until 47 anneals and pushes with PET-MAD proposed nothing that r²SCAN put 0.01 eV lower. r²SCAN then relaxed its atoms and its period. A real interface has many local structures, and this is only one.", "method": "Plane-wave PAW DFT in our DFT code, with waves that fade out about a cutoff of 510 eV and end at 561, the one k-point (¼, ¼, ¼) and 0.01 eV of Gaussian smearing. The meta-GGA r²SCAN and the screened hybrid HSE06 each relaxed all the atoms, at a fixed lattice. The learned potential PET-MAD, which knows no charge, relaxed 54 starts of the bare defect and 78 with the passivant, and proposed their forms. Rough neutral single points, and then the relaxed states' orbitals, suggested which charges could be stable with the Fermi level between about -0.2 and 3.4 eV on HSE06's scale below. No charge past ±4 was tried, nor past ±2 in a cell that differs from the clean one only by an O atom or an added H. r²SCAN relaxed the likeliest forms, and any that were built by rule, with the charge +2, +1, 0, −1 or −2 when bare and +3, +2, +1, 0, −1, −2 or −3 with the passivant. In each charge that the bare defect or the passivated one held, it also relaxed any new form among the lowest two that another learned potential found from those forms and 32 or more distortions. For the bare and the passivated defect that search had two rounds, whose starts and forms are counted together, repeats included. The second had more and other distortions, and handed up to twice as many forms to r²SCAN. HSE06 relaxed the lowest of them, and further starts. Each charge's lowest state was then solved again with a free spin and a search for lower electronic states. A charge counts only if it stays at the defect, and its periodic images are removed by this study's own solution of Komsa and Pasquarello's model for layered dielectrics. The single points are only of the charges that HSE06 holds. So small a cell can't show a shallow level. A layer's band edges are calculated apart, in the same functional on a k-mesh, and lined up by the potential at its inner atoms. They are the bulk material's, and lack a thin layer's confinement, though a monolayer's are those of the lone sheet. A crystal's have r²SCAN's shift from spin–orbit coupling, which nothing else has, and a glass's lie in the tails of its bands. No energy has vibrations or temperature.", "known_errors": "Against 10 measured activation energies of H₂'s reaction with dangling bonds and of the H's loss, with zero-point terms, HSE06 was 0.35 eV off on average (16% of their size). That missed our marks, but beat predicting no change between like cases. The others' mean misses were: HISS 0.36 eV (17%), r²SCAN 0.39 eV (18%). At the Si and Ge of a channel, its barriers counted from H₂ in the gas were on average 0.33 eV too low (21%), and its energies to free an H atom 0.48 eV too high (18%). Some of the measured barriers count from H₂ dissolved in the oxide, which could move that first error by 0.1 eV (6%) either way. Those are all in Si, SiGe, SiC or SiO₂, and no other material's, passivant's or step's energy was checked. r²SCAN's anharmonic X–H stretches were on average 2.6% from 12 measured ones, some of them on free surfaces. That failed our check, as it did no better between like cases than predicting no change. Against 10 measured levels of dangling bonds at Si and SiC under SiO₂, HSE06 was 0.58 eV off on average (28% of the gap). That failed our check, as it did no better between like cases than predicting no change. On Si its +1/0 levels were on average 0.31 eV too low (28%), and its 0/−1 levels 0.13 eV too high (12%). On SiC those of a C adatom over a second-layer C, which may not be the measured centre, were 2.01 eV too high (62%). On the hollow site, which was tried afterwards, its +1/0 level was 0.43 eV too low (13%), and its 0/−1 level 0.92 eV too high (28%). Against 46 measured levels of main-group defects in bulk crystals, placed in the middle of such stacks' channels, HSE06 gave a value for 43, and was 0.13 eV off on average (7% of the gap). That missed our marks, but beat predicting no change between like cases. Against 24 measured levels of transition metals placed likewise, HSE06 was 0.18 eV off on average (13% of the gap). That passed our check. Against 9 measured levels in insulators, which are less surely assigned, HSE06 gave a value for 7, and was 0.54 eV off on average (8% of the insulator's calculated gap), mostly too low. That missed our marks, but beat predicting no change between like cases. Against 36 measured valence offsets at insulators, HSE06 was 0.73 eV off on average (36% of their size), mostly too low. That missed our marks, but beat predicting no change between like cases. HSE06's isotropic hyperfine couplings were a median of 22% from 9 measured ones. That missed our marks, but beat predicting no change between like cases. A 4×4 k-mesh moved r²SCAN's formation energies of seven defects by up to 0.03 eV (about 1%) in a stack on Si that is 12 Å wide, and a Si vacancy's by 0.18 eV (about 5%) in one of 11 Å. The search for forms had one round unless the method says two, and it can miss a lower one, above all in a glass. After one round, a harder search put some charge over 0.1 eV lower in r²SCAN in 18 of 70 random defects, by 0.55 eV on average (19% of those formation energies) and up to 1.3. After two, a third round did so in 8 of 50 others, by 0.47 eV on average (23% of those formation energies) and up to 1.0. A state with fewer than two unpaired electrons had our DFT code's light search for lower electronic states, and its standard one lowered none of 180 such states. In 139 defects, VASP's r²SCAN levels on the same structures differed by 0.02 eV on average (0.8% of the first layer's HSE06 gap). In 73 cases drawn at random, a wider search from another seed found a passivated form over 0.1 eV lower in r²SCAN for 21, by up to 3.44 eV (74% of its binding energy). In 69 cases, VASP's r²SCAN binding energy on the same structures differed by 0.03 eV on average (0.5%).", "notes": ["The lone interstitial: In HSE06's charge +1 it brings the new bonds Si85–H248 and C104–H248. In HSE06's charge −1 it brings the new bonds Si89–H248, Si101–H248, Si103–H248 and Si121–H248.", "Bare: At a level outside the gap of 4H-SiC, one of the two charges would in time give its carrier to those bands. It stays at the defect here, since this thin cell's gap is wider or its own atoms hold it.", "With the passivant: In charge +1 the atoms ended in different forms in HSE06 and r²SCAN, so part of their difference is one of structure.", "With the passivant: In charge +1 it lies 0.8 Å into the 4H-SiC from interface 1, 4H-SiC(11-20) under SiO₂.", "The interstitial H that some binding energies count from isn't at the named place in every charge. In HSE06 its charge −1 lies 5.3 Å into the 4H-SiC."], "conventions": "Edges, levels and orbitals count from each functional's own valence edge of 4H-SiC, where that layer comes nearest to the bare defect, though a lone interstitial inside that layer counts from the edge at its own place. A built-in field makes that edge vary with depth, which moves any energy that changes the charge. A binding energy is what it takes to remove the passivant, and a reaction energy is negative where passivation gives energy off. An energy at an edge or at mid-gap has the Fermi level there in 4H-SiC, and each defect in its lowest held charge. Atoms keep their numbers in the clean stack, added ones follow those, and z runs across the layers. Each near atom is at its periodic image nearest the defect, so a bond may cross the cell's edge. An IAO charge is an atom's charge in our DFT code's intrinsic atomic orbitals.", "band_edges_eV": {"HSE06": {"4H-SiC": {"valence": 0.0, "conduction": 3.13}, "amorphous SiO₂": {"valence": -2.4, "conduction": 5.07}}, "HISS": {"4H-SiC": {"valence": 0.0, "conduction": 3.67}, "amorphous SiO₂": {"valence": -2.72, "conduction": 5.82}}, "TASK": {"4H-SiC": {"valence": 0.0, "conduction": 2.96}, "amorphous SiO₂": {"valence": -2.22, "conduction": 6.28}}, "r²SCAN": {"4H-SiC": {"valence": 0.0, "conduction": 2.6}, "amorphous SiO₂": {"valence": -1.99, "conduction": 4.37}}, "G₀W₀ from HSE06, in the bulk crystal, on HSE06's scale, with no like correction to the defect's levels": {"known_error": "G₀W₀'s edges aren't shown to be better than the hybrids'. It has no vertex terms or vibrations, its gap of Si is 1.41 eV, or 26% over the 1.12 measured at room temperature, and a start from r²SCAN made seven crystals' gaps 6 to 15% narrower.", "4H-SiC": {"valence": -0.68, "conduction": 3.01}}}, "binding_energy_eV": {"against a free H atom": {"with both in charge +1": {"HSE06": 3.62, "HISS": 3.59, "r²SCAN": 3.53}, "with both in charge 0": {"HSE06": 1.89, "HISS": 2.07, "r²SCAN": 2.03}, "at the valence edge": {"HSE06": 3.29, "HISS": 3.59, "r²SCAN": 3.02}, "at mid-gap": {"HSE06": 1.89, "HISS": 2.07, "r²SCAN": 2.03}, "at the conduction edge": {"HSE06": 2.32, "HISS": 2.58, "r²SCAN": 2.27}}, "against interstitial H, as found at one place 6.8 Å into the 4H-SiC": {"at the valence edge, where HSE06 gives that the charge +1": {"HSE06": 1.61, "r²SCAN": 1.71}, "at mid-gap, where HSE06 gives that the charge +1": {"HSE06": 1.78, "r²SCAN": 2.02}, "at the conduction edge, where HSE06 gives that the charge −1": {"HSE06": 1.15, "r²SCAN": 1.16}}}, "reaction_energy_at_mid-gap_eV": {"exchanging atoms with H₂ molecules": {"HSE06": 0.38, "HISS": 0.2, "r²SCAN": 0.31}}, "effect on the gap of 4H-SiC": {"bare, it is neutral across the gap; with the passivant, it has a deep level in the gap": ["HSE06", "TASK", "r²SCAN"], "bare, it has a deep level in the gap; with the passivant, it has a deep level in the gap": ["HISS"]}, "lowest_held_charges_as_the_Fermi_level_rises_through_that_gap": {"bare": {"HSE06": ["0"], "HISS": ["+1", "0"], "TASK": ["0"], "r²SCAN": ["0"]}, "passivated": {"HSE06": ["+1", "0", "−1"], "HISS": ["+1", "0", "−1"], "TASK": ["+1", "0", "−1"], "r²SCAN": ["+1", "0", "−1"]}}, "charge_transition_levels_eV": {"bare": {"+1/0": {"HSE06": -0.34, "HISS": 0.0, "TASK": -0.59, "r²SCAN": -0.51}}, "passivated": {"+1/0": {"HSE06": 1.4, "HISS": 1.53, "TASK": 1.0, "r²SCAN": 0.99}, "0/−1": {"HSE06": 2.7, "HISS": 3.16, "TASK": 2.47, "r²SCAN": 2.36}}}, "agreement_of_the_functionals": {"spread_of_the_binding_energy_at_mid-gap": "0.18 eV, or 10% of HSE06's binding energy", "all_give_the_reaction_with_the_elements_one_sign": true}, "bare_at_mid-gap_in_HSE06": [{"charge": "0", "net_spin_moment_mu_B": 0, "atoms": [{"atom": "C248", "bonds_angstrom": {"C158": 1.617, "C126": 1.662, "C140": 1.665, "C130": 1.687}, "bond_angles_degrees": [107.6, 108.3, 108.5, 109.4, 111.0, 112.0], "iao_charge": 0.09}], "new_bonds_angstrom": {"C126–C248": 1.66, "C130–C248": 1.69, "C140–C248": 1.66, "C158–C248": 1.62}, "largest_move_of_a_host_atom_angstrom": {"within 5 Å": 0.26, "beyond": 0.13}, "included_correction_for_periodic_images_eV": 0.0}], "passivated_in_HSE06": [{"charge": "+1", "net_spin_moment_mu_B": 0, "atoms": [{"atom": "C248", "bonds_angstrom": {"C158": 1.627, "C126": 1.654, "C140": 1.664, "C130": 1.691}, "bond_angles_degrees": [107.5, 108.3, 108.4, 109.2, 111.3, 112.1], "iao_charge": 0.09}, {"atom": "H249", "bonds_angstrom": {"O205": 1.001}, "iao_charge": 0.41}], "new_bonds_angstrom": {"C126–C248": 1.65, "C130–C248": 1.69, "C140–C248": 1.66, "C158–C248": 1.63, "O205–H249": 1.0}, "largest_move_of_a_host_atom_angstrom": {"within 5 Å": 0.25, "beyond": 0.13}, "included_correction_for_periodic_images_eV": 0.14}, {"charge": "0", "net_spin_moment_mu_B": 1, "atoms": [{"atom": "C248", "bonds_angstrom": {"C158": 1.539, "C126": 1.55, "C140": 1.561}, "bond_angles_degrees": [118.3, 118.5, 122.8], "iao_charge": -0.04}, {"atom": "H249", "bonds_angstrom": {"C130": 1.092}, "iao_charge": 0.19}], "new_bonds_angstrom": {"C126–C248": 1.55, "C130–H249": 1.09, "C140–C248": 1.56, "C158–C248": 1.54}, "largest_move_of_a_host_atom_angstrom": {"within 5 Å": 0.27, "beyond": 0.15}, "hirshfeld_spins": {"C248": 0.43}, "hyperfine_couplings_MHz": [{"atom": "C248", "isotope": "C-13", "isotropic": 99.5, "principal_values": [37.1, 37.2, 224.4]}, {"atom": "Si151", "isotope": "Si-29", "isotropic": -76.9, "principal_values": [-85.5, -73.0, -72.2]}, {"atom": "Si119", "isotope": "Si-29", "isotropic": -71.3, "principal_values": [-78.3, -68.6, -66.8]}, {"atom": "H249", "isotope": "H-1", "isotropic": -24.8, "principal_values": [-45.5, -45.4, 16.4]}], "localised_orbitals": [{"eV": 1.15, "spin": "up", "filling": 1.0, "share_on_the_near_atoms": 0.79, "largest_shares": {"C248": 0.33, "C126": 0.07, "C158": 0.06}}, {"eV": 3.05, "spin": "down", "filling": 0.0, "share_on_the_near_atoms": 0.71, "largest_shares": {"C248": 0.29, "Si151": 0.05, "Si119": 0.05, "H249": 0.05}}], "included_correction_for_periodic_images_eV": 0.0, "near_atoms_angstrom": {"C248": [-0.8, 0.25, -0.09], "H249": [0.8, -0.25, 0.09], "C158": [-1.09, -0.46, 1.24], "C140": [-0.36, 1.75, -0.05], "C126": [-1.14, -0.49, -1.41], "C130": [1.82, -0.64, 0.07], "Si185": [-0.12, 0.18, 2.75], "Si133": [1.52, 2.45, 0.0], "Si113": [2.48, 0.01, -1.54], "Si129": [1.57, -2.49, 0.07], "Si157": [-1.16, -2.38, 1.33], "Si107": [-0.24, 0.06, -3.01], "Si145": [2.59, 0.11, 1.61], "Si125": [-1.15, -2.44, -1.51], "O242": [1.48, -0.14, 2.77], "Si159": [-1.19, 2.51, 1.48], "Si127": [-1.16, 2.55, -1.57], "Si151": [-2.89, 0.14, 1.46], "Si119": [-2.94, 0.05, -1.54]}}, {"charge": "−1", "net_spin_moment_mu_B": 0, "atoms": [{"atom": "C248", "bonds_angstrom": {"C158": 1.571, "C140": 1.587, "C126": 1.593}, "bond_angles_degrees": [117.4, 118.0, 121.2], "iao_charge": -0.3}, {"atom": "H249", "bonds_angstrom": {"C130": 1.093}, "iao_charge": 0.2}], "new_bonds_angstrom": {"C126–C248": 1.59, "C130–H249": 1.09, "C140–C248": 1.59, "C158–C248": 1.57}, "largest_move_of_a_host_atom_angstrom": {"within 5 Å": 0.26, "beyond": 0.13}, "localised_orbitals": [{"eV": 2.09, "spin": "both", "filling": 1.0, "share_on_the_near_atoms": 0.76, "largest_shares": {"C248": 0.34, "C158": 0.06, "C126": 0.06, "Si151": 0.06}}], "included_correction_for_periodic_images_eV": 0.09}], "hydrogen's_vibrations_in_r²SCAN": {"charge": "0", "stretches_with_only_that_bond's_atoms_moving_per_cm": [{"bond": "C130–H249", "length_angstrom": 1.095, "with_H": {"harmonic": 2879, "anharmonic_fundamental": 2634}, "with_D": {"harmonic": 2114, "anharmonic_fundamental": 1985}}], "harmonic_modes_of_its_H_with_all_other_atoms_held_per_cm": [936, 965, 2786], "their_zero_point_energy_eV": {"H": 0.291, "D": 0.206}}, "higher_forms_with_the_passivant": {"charge +1": {"HSE06": [{"eV_higher": 0.03, "net_spin_moment_mu_B": 0, "new_bonds_angstrom": {"C126–C248": 1.49, "C130–H249": 1.08, "C140–C248": 1.53, "C158–C248": 1.5}}], "r²SCAN": [{"eV_higher": 0.12, "net_spin_moment_mu_B": 0, "new_bonds_angstrom": {"C126–C248": 1.67, "C130–C248": 1.71, "C140–C248": 1.68, "C158–C248": 1.64, "O205–H249": 1.0}}, {"eV_higher": 0.18, "net_spin_moment_mu_B": 0, "new_bonds_angstrom": {"C126–H249": 1.08, "C130–C248": 1.53, "C140–C248": 1.52, "C158–C248": 1.51}}, {"eV_higher": 0.45, "net_spin_moment_mu_B": 0, "new_bonds_angstrom": {"C126–C248": 1.53, "C130–C248": 1.56, "C140–H249": 1.09, "C158–C248": 1.51}}, {"eV_higher": 0.53, "net_spin_moment_mu_B": 0, "new_bonds_angstrom": {"C126–C248": 1.67, "C130–C248": 1.7, "C140–C248": 1.68, "C158–C248": 1.63, "O230–H249": 0.98}}, {"eV_higher": 1.38, "net_spin_moment_mu_B": 0, "new_bonds_angstrom": {"C126–C248": 1.68, "C130–C248": 1.66, "C140–C248": 1.68, "Si151–H249": 1.68, "C158–C248": 1.56, "C158–H249": 1.12}, "broken_bonds_angstrom": {"Si151–C158": 2.8}}, {"eV_higher": 1.43, "net_spin_moment_mu_B": 0, "new_bonds_angstrom": {"C126–C248": 1.64, "C130–C248": 1.73, "Si133–H249": 1.7, "C140–C248": 1.64, "C140–H249": 1.12, "C158–C248": 1.62}, "broken_bonds_angstrom": {"Si133–C140": 2.45}}]}, "charge 0": {"r²SCAN": [{"eV_higher": 0.21, "net_spin_moment_mu_B": 1, "new_bonds_angstrom": {"C126–H249": 1.1, "C130–C248": 1.57, "C140–C248": 1.56, "C158–C248": 1.56}}, {"eV_higher": 0.53, "net_spin_moment_mu_B": 1, "new_bonds_angstrom": {"C126–C248": 1.57, "C130–C248": 1.6, "C140–H249": 1.09, "C158–C248": 1.55}}, {"eV_higher": 0.61, "net_spin_moment_mu_B": 1, "new_bonds_angstrom": {"C126–C248": 1.59, "C130–C248": 1.58, "C140–C248": 1.56, "C158–H249": 1.1}}, {"eV_higher": 2.5, "net_spin_moment_mu_B": 1, "new_bonds_angstrom": {"C126–C248": 1.64, "C130–C248": 1.75, "Si133–H249": 1.79, "C140–C248": 1.61, "C140–H249": 1.09, "C158–C248": 1.61}, "broken_bonds_angstrom": {"Si133–C140": 2.87}}, {"eV_higher": 2.75, "net_spin_moment_mu_B": 1, "new_bonds_angstrom": {"Si119–H249": 1.76, "C126–C248": 1.69, "C130–C248": 1.67, "C140–C248": 1.7, "Si151–H249": 1.79, "C158–C248": 1.63}}, {"eV_higher": 3.96, "net_spin_moment_mu_B": 1, "new_bonds_angstrom": {"C126–C248": 1.7, "C130–C248": 1.69, "C140–C248": 1.67, "C144–H249": 1.13, "C158–C248": 1.64}, "broken_bonds_angstrom": {"Si143–C144": 2.36}}]}, "charge −1": {"r²SCAN": [{"eV_higher": 0.12, "net_spin_moment_mu_B": 0, "new_bonds_angstrom": {"C126–C248": 1.61, "C140–C248": 1.62, "C158–C248": 1.59, "C248–H249": 1.12}}, {"eV_higher": 0.39, "net_spin_moment_mu_B": 0, "new_bonds_angstrom": {"C126–H249": 1.09, "Si127–C248": 2.0, "C130–C140": 1.6, "Si133–C248": 1.88, "C140–C158": 1.61, "C140–Si185": 2.1, "C140–C248": 1.58, "Si159–C248": 1.89}, "broken_bonds_angstrom": {"Si127–C140": 3.27, "Si133–C140": 2.7, "C140–Si159": 2.71}}, {"eV_higher": 0.44, "net_spin_moment_mu_B": 0, "new_bonds_angstrom": {"C126–C248": 1.61, "C130–C248": 1.66, "C140–H249": 1.08, "C158–C248": 1.59}}, {"eV_higher": 0.6, "net_spin_moment_mu_B": 0, "new_bonds_angstrom": {"C126–C248": 1.64, "C130–C248": 1.63, "C140–C248": 1.59, "C158–H249": 1.09}}, {"eV_higher": 1.29, "net_spin_moment_mu_B": 0, "new_bonds_angstrom": {"Si119–H249": 1.61, "C126–C248": 1.69, "C130–C248": 1.67, "C140–C248": 1.7, "Si151–H249": 1.59, "C158–C248": 1.63}}]}}, "charges_tried_and_not_held_with_the_passivant": {"r²SCAN": {"+3": "a hole lay in the stack's own filled states, wholly or in part", "+2": "a hole lay in the stack's own filled states, wholly or in part", "−2": "an electron lay in the stack's own empty states, wholly or in part", "−3": "an electron lay in the stack's own empty states, wholly or in part"}}, "run_times": ["r²SCAN relaxation in our DFT code, 77 runs (247 to 248 atoms): 31 to 638 s each on 16 vCPUs (AMD EPYC, Intel Xeon, Intel Xeon 6975P-C).", "search of the defect's forms with the learned potential PET-MAD, 6 runs (247 to 248 atoms): 394 to 766 s each on 16 vCPUs (AMD EPYC).", "r²SCAN single point with a search for lower states in our DFT code, 11 runs (247 to 248 atoms): 78 to 433 s each on 16 vCPUs (AMD EPYC, Intel Xeon).", "r²SCAN rough single points on the proposed forms in our DFT code, 16 runs (247 to 248 atoms): 16 to 184 s each on 16 vCPUs (AMD EPYC, Intel Xeon).", "relaxations with a learned potential, and not DFT, 21 runs (247 to 248 atoms): 4 to 23 s each on one shared H100.", "r²SCAN relaxation in our DFT code, 5 runs (247 to 248 atoms): 12 to 14 s each on one H100.", "r²SCAN single point with a search for lower states in our DFT code (247 atoms): 19 s on one H100.", "HSE06 relaxation in our DFT code, 5 runs (247 to 248 atoms): 183 to 1,202 s each on 16 vCPUs (AMD EPYC, AMD EPYC 9755, Intel Xeon, Intel Xeon 6975P-C, Intel Xeon Platinum 8175M).", "HSE06 single point with a search for lower states in our DFT code, 2 runs (247 to 248 atoms): 27 to 29 s each on one H200.", "HSE06 relaxation in our DFT code, 8 runs (247 to 248 atoms): 14 to 28 s each on one H100.", "HSE06 single point with a search for lower states in our DFT code, 4 runs (247 to 248 atoms): 27 to 34 s each on one H100.", "HISS single point with a search for lower states in our DFT code, 2 runs (247 atoms): 57 to 73 s each on one H100.", "HISS single point with a search for lower states in our DFT code (247 atoms): 47 s on one H200.", "TASK single point with a search for lower states in our DFT code, 2 runs (247 atoms): 13 to 14 s each on one H100.", "TASK single point with a search for lower states in our DFT code, 4 runs (247 to 248 atoms): 69 to 185 s each on 16 vCPUs (AMD EPYC, Intel Xeon).", "HSE06 single point with a search for lower states in our DFT code, 3 runs (248 atoms): 1,008 to 1,309 s each on 16 vCPUs (Intel Xeon, Intel Xeon 6975P-C).", "HISS single point with a search for lower states in our DFT code, 3 runs (248 atoms): 1,195 to 1,340 s each on 16 vCPUs (Intel Xeon, Intel Xeon 6975P-C).", "r²SCAN displacements of hydrogen in our DFT code (248 atoms): 1,010 s on 16 vCPUs (AMD EPYC 9755).", "HSE06 relaxation in our DFT code, 4 runs (248 atoms): 12 to 24 s each on one H200."]}